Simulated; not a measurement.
{"material": "Ru(0001) on Hf-ended HfB₂(0001) (aluminium diboride structure)", "family": "metal films on borides", "design": {"metal": "Ru(0001)", "substrate": "HfB2(0001):Hf"}, "interface": "Ru(0001) on Hf-ended HfB₂(0001) (aluminium diboride structure)", "metal_structure": "hcp", "model": "A clean film on a clean face, at 0 K. It is strained to a common cell with at least six of its atoms to a layer, and never to a smaller one or a multiple of that, even where the two lattices match, so it usually meets the face at many different sites. The work of adhesion is the work to part them, or twice the metal's surface energy if that is less. The contact angle follows from it by the Young–Dupré equation.", "method": "r²SCAN+rVV10 with PAW at 450 eV, in the DFT code. The learned potential PET-MAD searched for the face's reconstruction and the film's placing, and DFT relaxed the lowest that it found, with the ceramic's lower half held and the film's outer layers rigid. There is no dipole correction. Each material's crystal and surface energy, and an insulator's band edges, were calculated once beforehand, and aren't among this design's timed runs.", "check_against_measurements": {"summary": "The work of adhesion was compared with published wetting, mostly read at second hand (Samsonov 1973, Passerone 2006 and 2007, and others). Nearly all is of liquid drops, whose works were divided by 0.78, the median ratio of the liquids' measured tensions to the calculated surface energies. On 18 pairs, changes were 1.21 J/m² off, against 1.36 for predicting none. All 18 were calculated to wet fully, though 13 were measured at over 90°, perhaps on oxidised faces. Each value is then twice the metal's surface energy, whatever the substrate. With one disputed pair, Cu on TiB₂, the method is no better than predicting no change. The height is unchecked. Those pairs are all on TiB₂, ZrB₂ and HfB₂, so the other borides are unchecked, as are films of Sb, Bi and compounds.", "properties": {"work of adhesion": {"bar": "missed, with an error in a change of 1.21 J/m² where at most 0.45 was allowed, and 55% of signs right where 80% were needed", "least_change_taken_as_resolved": "1.3 J/m²"}}}, "known_limit": "The work to part is the strained film's, while the metal's surface energy is the unstrained one. The contact angle, the cap on the work of adhesion and any interface energy therefore mix the two, and may be biased where the strain changes the film's area by over 5%, as it does in this cell. The size of that bias wasn't calculated.", "work_of_adhesion_J_per_m2": 5.71, "work_to_part_J_per_m2": 5.71, "work_to_part_before_sides_relax_J_per_m2": 5.93, "work_to_part_by_PET_MAD_J_per_m2": 5.27, "given_back_as_sides_relax_J_per_m2": {"film": 0.19, "ceramic": 0.04}, "contact_angle_degrees": 41, "metal_surface_energy_J_per_m2": 3.24, "ceramic_surface_energy_mean_of_both_faces_J_per_m2": 4.41, "first_layer_above_highest_ceramic_atom_angstrom": 2.36, "first_layer_to_nearest_ceramic_atom": {"Ru–Hf": {"least_angstrom": 2.55, "mean_angstrom": 2.68, "film_atoms": 9, "film_atoms_near_the_least": 9, "near_means_within_angstrom": 0.35}, "Ru–B": {"least_angstrom": 4.09, "mean_angstrom": 4.15, "film_atoms": 9, "film_atoms_near_the_least": 9, "near_means_within_angstrom": 0.35}}, "in_the_top_angstrom_of_a_cell_of_the_bare_face": "1 Hf", "area_angstrom2": 59.5, "film_principal_strains": [0.0248, 0.0248], "angle_as_laid_between_film_shortest_in_plane_bond_and_face_shortest_repeat_degrees": 19.1, "k_mesh": [4, 4, 1], "structure_relaxed_by_PET_MAD": {"cell_angstrom": [[-7.831, 2.713, 0.0], [-6.265, -5.425, 0.0], [0.0, 0.0, 28.277]], "elements": ["Hf", "Hf", "Hf", "Hf", "Hf", "Hf", "Hf", "B", "B", "B", "B", "B", "B", "B", "B", "B", "B", "B", "B", "B", "B", "Hf", "Hf", "Hf", "Hf", "Hf", "Hf", "Hf", "B", "B", "B", "B", "B", "B", "B", "B", "B", "B", "B", "B", "B", "B", "Hf", "Hf", "Hf", "Hf", "Hf", "Hf", "Hf", "B", "B", "B", "B", "B", "B", "B", "B", "B", "B", "B", "B", "B", "B", "Ru", "Ru", "Ru", "Ru", "Ru", "Ru", "Ru", "Ru", "Ru", "Ru", "Ru", "Ru", "Ru", "Ru", "Ru", "Ru", "Ru", "Ru", "Ru", "Ru", "Ru", "Ru", "Ru", "Ru", "Ru", "Ru", "Ru", "Ru", "Ru", "Ru", "Ru", "Ru", "Ru", "Ru", "Ru", "Ru"], "positions_angstrom": [[-10.975, -2.695, 14.092], [-9.396, -0.061, 14.073], [-7.809, -2.703, 14.088], [-6.205, 0.042, 14.075], [-4.694, -2.708, 14.08], [-3.131, -0.012, 14.088], [-7.888, 2.745, 14.075], [-4.694, 0.918, 12.358], [-9.388, -1.814, 12.357], [-7.84, -4.521, 12.357], [-6.255, -1.801, 12.364], [-12.536, -1.802, 12.366], [-3.131, -1.814, 12.363], [-7.83, 0.906, 12.372], [-9.396, -3.615, 12.373], [-7.816, -0.9, 12.367], [-6.268, -3.609, 12.354], [-4.69, -0.901, 12.354], [-10.966, -0.91, 12.353], [-1.571, -0.915, 12.365], [-6.273, 1.821, 12.366], [-10.964, -2.711, 10.62], [-9.395, 0.001, 10.623], [-7.831, -2.71, 10.62], [-6.265, 0.004, 10.624], [-4.698, -2.711, 10.617], [-3.132, 0.002, 10.62], [-0.002, 0.001, 10.623], [-4.698, 0.904, 8.891], [-9.397, -1.808, 8.891], [-7.831, -4.521, 8.891], [-6.265, -1.808, 8.891], [-12.529, -1.808, 8.891], [-3.132, -1.808, 8.891], [-7.831, 0.904, 8.891], [-9.397, -3.617, 8.891], [-7.831, -0.904, 8.891], [-6.265, -3.617, 8.891], [-4.698, -0.904, 8.891], [-10.963, -0.904, 8.891], [-1.566, -0.904, 8.891], [-6.265, 1.808, 8.891], [-10.963, -2.713, 7.114], [-9.397, -0.0, 7.114], [-7.831, -2.713, 7.114], [-6.265, -0.0, 7.114], [-4.698, -2.713, 7.114], [-3.132, -0.0, 7.114], [0.0, 0.0, 7.114], [-4.698, 0.905, 5.5], [-9.396, -1.808, 5.5], [-7.83, -4.521, 5.5], [-6.264, -1.808, 5.5], [-12.529, -1.808, 5.5], [-3.132, -1.808, 5.5], [-7.83, 0.905, 5.5], [-9.398, -3.617, 5.5], [-7.832, -0.905, 5.5], [-6.265, -3.617, 5.5], [-4.699, -0.905, 5.5], [-10.964, -0.905, 5.5], [-1.567, -0.905, 5.5], [-6.265, 1.808, 5.5], [-8.925, -2.076, 16.441], [-6.885, -0.374, 16.521], [-10.899, -3.998, 16.442], [-6.229, -3.07, 16.397], [-4.198, -1.175, 16.395], [-8.258, -4.752, 16.436], [-11.393, -1.156, 16.398], [-9.344, 0.776, 16.506], [-13.389, -3.089, 16.504], [-9.356, -3.609, 18.527], [-7.28, -1.864, 18.538], [-5.214, -0.009, 18.529], [-6.714, -4.538, 18.525], [-4.659, -2.705, 18.51], [-2.616, -0.859, 18.533], [-11.908, -2.681, 18.534], [-9.873, -0.854, 18.528], [-7.788, 0.915, 18.566], [-8.832, -2.102, 20.649], [-6.744, -0.294, 20.649], [-10.92, -3.911, 20.649], [-6.221, -3.006, 20.649], [-4.133, -1.198, 20.649], [-8.31, -4.815, 20.649], [-11.442, -1.198, 20.649], [-9.354, 0.61, 20.649], [-13.53, -3.006, 20.649], [-9.354, -3.609, 22.777], [-7.266, -1.801, 22.777], [-5.177, 0.008, 22.777], [-6.743, -4.513, 22.777], [-4.655, -2.705, 22.777], [-2.567, -0.896, 22.777], [-11.964, -2.705, 22.777], [-9.876, -0.896, 22.777], [-7.788, 0.912, 22.777]]}, "structure_relaxed_by_DFT": {"cell_angstrom": [[-7.831, 2.713, 0.0], [-6.265, -5.425, 0.0], [0.0, 0.0, 28.277]], "elements": ["Hf", "Hf", "Hf", "Hf", "Hf", "Hf", "Hf", "B", "B", "B", "B", "B", "B", "B", "B", "B", "B", "B", "B", "B", "B", "Hf", "Hf", "Hf", "Hf", "Hf", "Hf", "Hf", "B", "B", "B", "B", "B", "B", "B", "B", "B", "B", "B", "B", "B", "B", "Hf", "Hf", "Hf", "Hf", "Hf", "Hf", "Hf", "B", "B", "B", "B", "B", "B", "B", "B", "B", "B", "B", "B", "B", "B", "Ru", "Ru", "Ru", "Ru", "Ru", "Ru", "Ru", "Ru", "Ru", "Ru", "Ru", "Ru", "Ru", "Ru", "Ru", "Ru", "Ru", "Ru", "Ru", "Ru", "Ru", "Ru", "Ru", "Ru", "Ru", "Ru", "Ru", "Ru", "Ru", "Ru", "Ru", "Ru", "Ru", "Ru", "Ru", "Ru"], "positions_angstrom": [[-10.973, -2.694, 14.096], [-9.4, -0.065, 14.087], [-7.806, -2.713, 14.094], [-6.207, 0.036, 14.085], [-4.698, -2.712, 14.089], [-3.138, -0.016, 14.093], [-7.887, 2.743, 14.086], [-4.696, 0.913, 12.369], [-9.39, -1.813, 12.369], [-7.836, -4.523, 12.368], [-6.258, -1.802, 12.38], [-12.536, -1.806, 12.381], [-3.13, -1.816, 12.38], [-7.83, 0.904, 12.39], [-9.396, -3.616, 12.386], [-7.82, -0.902, 12.38], [-6.268, -3.613, 12.368], [-4.692, -0.902, 12.368], [-10.964, -0.91, 12.367], [-1.569, -0.914, 12.379], [-6.271, 1.817, 12.379], [-10.962, -2.714, 10.635], [-9.395, 0.001, 10.638], [-7.831, -2.712, 10.635], [-6.265, 0.001, 10.638], [-4.698, -2.713, 10.633], [-3.132, 0.001, 10.635], [0.001, -0.001, 10.637], [-4.698, 0.904, 8.891], [-9.397, -1.808, 8.891], [-7.831, -4.521, 8.891], [-6.265, -1.808, 8.891], [-12.529, -1.808, 8.891], [-3.132, -1.808, 8.891], [-7.831, 0.904, 8.891], [-9.397, -3.617, 8.891], [-7.831, -0.904, 8.891], [-6.265, -3.617, 8.891], [-4.698, -0.904, 8.891], [-10.963, -0.904, 8.891], [-1.566, -0.904, 8.891], [-6.265, 1.808, 8.891], [-10.963, -2.713, 7.114], [-9.397, 0.0, 7.114], [-7.831, -2.713, 7.114], [-6.265, 0.0, 7.114], [-4.698, -2.713, 7.114], [-3.132, 0.0, 7.114], [0.0, 0.0, 7.114], [-4.698, 0.905, 5.5], [-9.396, -1.808, 5.5], [-7.83, -4.521, 5.5], [-6.264, -1.808, 5.5], [-12.529, -1.808, 5.5], [-3.132, -1.808, 5.5], [-7.83, 0.905, 5.5], [-9.398, -3.617, 5.5], [-7.832, -0.905, 5.5], [-6.265, -3.617, 5.5], [-4.699, -0.905, 5.5], [-10.964, -0.905, 5.5], [-1.567, -0.905, 5.5], [-6.265, 1.808, 5.5], [-8.922, -2.092, 16.445], [-6.889, -0.358, 16.514], [-10.894, -3.99, 16.443], [-6.234, -3.05, 16.42], [-4.176, -1.184, 16.42], [-8.272, -4.756, 16.441], [-11.416, -1.176, 16.423], [-9.337, 0.764, 16.505], [-13.411, -3.1, 16.501], [-9.359, -3.612, 18.546], [-7.272, -1.837, 18.562], [-5.201, -0.002, 18.555], [-6.734, -4.529, 18.555], [-4.663, -2.708, 18.537], [-2.602, -0.882, 18.56], [-11.941, -2.69, 18.56], [-9.879, -0.877, 18.555], [-7.792, 0.912, 18.59], [-8.838, -2.105, 20.625], [-6.75, -0.296, 20.625], [-10.926, -3.913, 20.625], [-6.228, -3.009, 20.625], [-4.14, -1.2, 20.625], [-8.316, -4.817, 20.625], [-11.448, -1.2, 20.625], [-9.36, 0.608, 20.625], [-13.537, -3.009, 20.625], [-9.36, -3.612, 22.753], [-7.272, -1.803, 22.753], [-5.184, 0.005, 22.753], [-6.75, -4.516, 22.753], [-4.662, -2.708, 22.753], [-2.574, -0.899, 22.753], [-11.97, -2.708, 22.753], [-9.882, -0.899, 22.753], [-7.794, 0.909, 22.753]]}, "run_times": ["search of a film's placings with PET-MAD (99 atoms): 40 s on 16 vCPUs (AMD EPYC).", "r²SCAN+rVV10 relaxation of a slab, 5 runs (36 to 99 atoms): 30 to 278 s each on 16 vCPUs (AMD EPYC, Intel Xeon)."]}